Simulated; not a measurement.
{"formula": "C16H21N3", "space_group": "Cc", "property": "spin–orbit splittings at the band edges", "method": {"name": "r²SCAN with spin–orbit coupling", "program": "dft", "known_error": "In our tests on 11 semiconductors with no atom heavier than tellurium, r²SCAN's split-off energies were typically 5% under the measured ones (in Carrier and Wei, arXiv:cond-mat/0403409), while its gaps are usually too narrow, and its spin splittings have had only one test against measurement (Sakano et al., arXiv:1205.3005)."}, "notes": ["The bands, and so the gap, were made self-consistent with spin–orbit coupling, with no atom moved.", "Coordinates of k are in the reciprocal axes of the conventional cell.", "The remaining notes are on the crystal's structure and ground state.", "In a crystal of molecules, the gap in r²SCAN+rVV10 was typically 35 to 45% narrower than by G₀W₀ in our tests."], "structure": {"cell": {"a": 6.048, "b": 17.366, "c": 13.367, "beta": 99.56}, "sites": [["C", "4a", 0, 0.0341, 0], ["C", "4a", 0.0379, 0.3544, 0.3594], ["C", "4a", 0.0412, 0.0716, 0.6162], ["C", "4a", 0.0519, 0.2097, 0.1537], ["C", "4a", 0.1079, 0.3969, 0.2823], ["C", "4a", 0.1049, 0.0935, 0.4391], ["C", "4a", 0.1035, 0.099, 0.067], ["C", "4a", 0.2241, 0.1682, 0.4767], ["C", "4a", 0.2276, 0.1004, 0.6971], ["C", "4a", 0.2352, 0.0574, 0.3623], ["C", "4a", 0.2804, 0.2238, 0.1773], ["C", "4a", 0.3125, 0.165, 0.8486], ["C", "4a", 0.3358, 0.1082, 0.0876], ["C", "4a", 0.3647, 0.3882, 0.8871], ["C", "4a", 0.4254, 0.1716, 0.1429], ["C", "4a", 0.4513, 0.0804, 0.6998], ["H", "4a", 0.0172, 0.0491, 0.9223], ["H", "4a", 0.1055, 0.3205, 0.6578], ["H", "4a", 0.1542, 0.3368, 0.4262], ["H", "4a", 0.1362, 0.2002, 0.5285], ["H", "4a", 0.1495, 0.0078, 0.3237], ["H", "4a", 0.2334, 0.2052, 0.4115], ["H", "4a", 0.2569, 0.0994, 0.304], ["H", "4a", 0.2839, 0.4105, 0.2858], ["H", "4a", 0.2505, 0.1997, 0.9058], ["H", "4a", 0.2653, 0.3629, 0.9401], ["H", "4a", 0.278, 0.4398, 0.854], ["H", "4a", 0.3449, 0.2739, 0.2209], ["H", "4a", 0.3189, 0.4672, 0.5026], ["H", "4a", 0.3947, 0.1568, 0.5151], ["H", "4a", 0.3679, 0.3469, 0.8258], ["H", "4a", 0.4008, 0.0387, 0.3999], ["H", "4a", 0.4425, 0.0668, 0.0582], ["H", "4a", 0.4157, 0.3823, 0.0993], ["H", "4a", 0.4335, 0.2508, 0.6794], ["H", "4a", 0.4566, 0.474, 0.1524], ["H", "4a", 0.4979, 0.0473, 0.6379], ["N", "4a", 0.111, 0.0393, 0.526], ["N", "4a", 0.1598, 0.1429, 0.77], ["N", "4a", 0.4629, 0.351, 0.5998]], "relaxed_in": "r²SCAN+rVV10", "starting_structure": "a measured one from the Crystallography Open Database"}, "values": {"r²SCAN_gap_without_the_coupling_eV": 3.26, "r²SCAN_gap_with_the_coupling_eV": 3.26, "valence_top_at": "near k = (0.21, 0, −0.25)", "conduction_bottom_at": "zone-boundary point k = (0, 1, 0)", "valence_spin_splitting_meV": 0, "conduction_spin_splitting_meV": 0, "conduction_spin_splitting_coefficient_α_eV_Å": "under 0.05"}, "ground_state": {"method": "r²SCAN+rVV10", "program": "dft", "energy_above_hull_meV_per_atom": 152, "magnetic_order": "none"}, "notes_on_the_results": {"notes": ["Without the coupling, neither edge is a threefold level that lies clear of the other bands, so no split-off energy is given.", "Spins at the valence edge: the band's two branches lie within 1 meV of each other. The edge is a valley away from the k-points at which time reversal makes them meet, so it has no linear coefficient.", "Spins at the conduction edge: the band's two branches lie within 1 meV of each other. Near the zone-boundary point k = (0, 1, 0) they have no splitting that is linear in k, or one with a coefficient under 0.05 eV Å.", "The remaining notes are on the crystal's structure and ground state.", "Its volume ends 7% smaller than in the measured structure from which it began. The calculation leaves out thermal and zero-point expansion."]}, "run_times": {"this_property": ["r²SCAN single point, 2 runs (80 atoms): 18 s (16 k-points) and 28 s (72 k-points) on 16 vCPUs (Intel Xeon).", "r²SCAN single point with band energies, 2 runs (80 atoms, 16 k-points): 36 s (bands at 31 k-points) and 51 s (bands at 52 k-points) on 16 vCPUs (Intel Xeon).", "r²SCAN+SOC single point with band energies (80 atoms, 16 k-points, with a search for the band edges over many further k-points): 7.1 min on 16 vCPUs (Intel Xeon).", "Together these used 2.5 vCPU-hours."]}}